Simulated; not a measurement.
{"formula": "CaAgBi", "space_group": "P6_3/mmc", "property": "orbital make-up of the electronic states", "method": {"name": "r²SCAN+rVV10, with Löwdin's projections of the states", "program": "our DFT code", "known_error": "In our tests on 61 crystals, our DFT code and VASP agreed within 0.05 eV on a centre and 1 point on a share nine times in ten, but another choice of orbitals often changes a share by 10 to 60% of itself, and typically moves a centre by 0.1 eV, or by 0.3 for an early metal's d and 0.7 for a metal's p."}, "notes": ["Our DFT code projects the states on free atoms' orbitals, made orthogonal by Löwdin's method, and our own script averages over energy, so counts and shares are approximate.", "A shell's centre is the mean energy of the middle 80% of its filled states, over all its element's atoms, and its marks are the means around their 10% and 90% points. Its count includes its share of the bonds, so a formally empty shell has one too.", "Energies are from the Fermi level, and states are counted down to −12 eV, or −17 for Bi 6s and Bi 6p. A shell may have gaps between its marks, so its centre is a mean and needn't be a level. Weight in a distant band can pull a mark far out, and the centre too.", "Densities of states are of both spins, and are converged to about 5%, except beside narrow peaks and in dips. Those at the Fermi level are averaged over about 0.1 eV, so beside a steep edge they take in its tail.", "The rest of the states lies in shells that aren't named, such as most elements' outer s, or in no orbital, as between the atoms. Most metals' empty p shells aren't projected on, so their neighbours' counts and shares take in part of that weight.", "The empty d shell of Ca is projected on for the shares, and not for the counts.", "The d shell of Ca is wide enough to take in part of the neighbours' states, so its weight at the Fermi level can be too high.", "These states are calculated without spin–orbit coupling, which would split Bi 6p.", "The remaining notes are on the crystal's structure and ground state.", "A real form can lie above another if it is made at high pressure or temperature. DFT can also misrank two forms, as r²SCAN puts rutile above anatase, and hcp Co above bcc."], "caution": "The crystal's structure or ground state is in some doubt; see the notes after the results.", "values": {"filled_shells": {"Ag 4d": {"electrons_per_atom": 9.9, "centre_eV": -5.51, "lower_mark_eV": -6.0, "upper_mark_eV": -4.6}, "Bi 6s": {"electrons_per_atom": 1.8, "centre_eV": -11.57, "lower_mark_eV": -11.8, "upper_mark_eV": -8.3}, "Bi 6p": {"electrons_per_atom": 4.6, "centre_eV": -2.77, "lower_mark_eV": -5.7, "upper_mark_eV": -1.1}}, "states_at_the_fermi_level_per_eV_per_atom": 0.039, "mean_states_per_eV_per_atom_in_ranges_from_the_fermi_level": {"−1.5 to 0 eV": 0.3, "−0.3 to 0 eV": 0.021, "0 to 0.3 eV": 0.075, "0 to 1.5 eV": 0.43}, "shares_at_the_fermi_level_percent": {"Ca 3d": 35, "Bi 6p": 26, "Ag 4d": 6, "Bi 6s": 4, "the rest": 29}, "states_at_the_fermi_level_per_eV_per_atom_of_its_element": {"Ca 3d": 0.041, "Ag 4d": 0.007, "Bi 6s": 0.005, "Bi 6p": 0.03}}, "structure": {"cell": {"a": 4.82, "c": 7.96}, "sites": [["Ca", "2a", 0, 0, 0], ["Ag", "2c", "1/3", "2/3", 0.25], ["Bi", "2d", "1/3", "2/3", 0.75]], "relaxed_in": "r²SCAN+rVV10", "starting_structure": "a calculated one from the Materials Project"}, "ground_state": {"method": "r²SCAN+rVV10", "program": "our DFT code", "energy_above_hull_meV_per_atom": 44, "magnetic_order": "none"}, "notes_on_the_results": {"notes": ["Within 1.5 eV of the Fermi level the density of states, per eV and atom and averaged over about 0.1 eV, is highest (0.84) at −1.20 eV. It stays above half of that from −2.93 to −0.98 eV, which reaches beyond those 1.5 eV. Within 1.5 eV of the Fermi level it is lowest (0.019) at −0.10 eV.", "The remaining notes are on the crystal's structure and ground state.", "The crystal lies 44 meV per atom above another structure of this formula, one from the Materials Project in space group P6_3mc.", "The ground state's bands, in r²SCAN+rVV10, touch or overlap only slightly, and that functional can close a real gap.", "Spin–orbit coupling takes the ground state's density of states at the Fermi level from 0.04 to 0.08 per eV per atom."]}, "run_times": {"this_property": ["Our DFT code, r²SCAN+rVV10 single point with density of states, 2 runs (6 atoms, 405 k-points, 2,304-point k-mesh for the density of states): 9 to 10 s each on 16 vCPUs (AMD EPYC).", "Of these, the runs added for the analysis of the shells (methods run: r²SCAN+rVV10) used 2.7 vCPU-minutes.", "Of these, the runs added for the analysis of the Fermi level (methods run: r²SCAN+rVV10) used 2.4 vCPU-minutes.", "A calculation may also rest on runs that weren't added for it."]}}